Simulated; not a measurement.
{"formula": "FeRh4CuIn2", "space_group": "P4/mmm", "property": "vacancy", "of": {"defect": "In vacancy", "site": ["In", "1c", 0.5, 0.5, 0], "ends_as": "Rh on In's site beside a vacancy of Rh", "charge": 0}, "method": {"name": "r²SCAN supercell, relaxed in a fixed cell", "program": "dft", "known_error": "In 25 pure metals the vacancy's energy was 0.3 eV from the measured one on average and up to 1.1 eV off; no alloy or metallic compound was checked, and of magnetic compounds only two oxides, whose O vacancies were 0.3 and 0.9 eV too high."}, "notes": ["It is in a ferromagnetic supercell of 64 atoms that repeats every 10.7 Å.", "In the compound the chemical potential of In is at most its element's, and wherever it is lower, the vacancy costs less by as much.", "An element's sites are numbered in the order in which the structure lists them.", "The remaining notes are on the crystal's structure and ground state.", "r²SCAN puts the magnetic metals Cr, Fe and Co too low in energy beside many of their compounds, so one that has been made can seem unstable, most of all where that element is among its competing phases.", "r²SCAN can give a metal moments that are too large, or that the real one lacks, and can choose the wrong order."], "structure": {"cell": {"a": 4.365, "c": 6.199}, "sites": [["Fe", "1a", 0, 0, 0], ["Rh", "4i", 0, 0.5, 0.2475], ["Cu", "1d", 0.5, 0.5, 0.5], ["In", "1b", 0, 0, 0.5], ["In", "1c", 0.5, 0.5, 0]], "relaxed_in": "r²SCAN", "starting_structure": "a calculated one from the Open Quantum Materials Database"}, "values": {"formation_energy_with_its_atom_put_in_its_element_eV": 2.99, "the_same_with_no_atom_moved_eV": 4.12, "element_as": "tetragonal In (space group I4/mmm)", "change_of_net_moment_muB": 1.3}, "ground_state": {"method": "r²SCAN", "program": "dft", "energy_above_hull_meV_per_atom": 24, "magnetic_order": "ferromagnetic"}, "notes_on_the_results": {"notes": ["Of the sites that DFT relaxed, the cheapest is In2. The energy with no atom moved is rough, since it adds the gain by relaxing as found on the relaxation's coarser k-points.", "Relaxing moves the nearest atoms: 8 Rh by between 2.33 Å inwards and 0.03 Å outwards; 4 Fe by 0.02 Å inwards on average; 2 Cu by 0.03 Å inwards on average. One Rh atom moves into the empty site and leaves its own, so the defect is an antisite beside a vacancy of Rh. The distances that shorten by 0.4 Å or more, to under 3.6 Å, are 3 Rh–Rh from 3.08 to 2.58 Å, 3 Rh–Rh from 4.36 to 2.69 Å, 1 Rh–Rh from 5.34 to 2.74 Å, 1 Cu–Rh from 5.12 to 3.30 Å and 2 Fe–Rh from 5.12 to 3.30 Å.", "The final run's finer k-points lowered the vacancy's energy by 0.10 eV, which is included. One Cu lies 6.9 Å away, about as far as the supercell reaches, yet its bond to one In, which is 4.4 Å from the defect, goes from 3.09 to 3.23 Å. So the distortion may be that of the defect and its copies together, and a lone one's may differ. A learned potential (PET-OMat) gave DFT its first guesses. It also pushed the atoms around this vacancy to look for other minima, and the lowest that it reached in that way led DFT to the form that counts. Such a search can miss a still lower one. Also relaxed: In1 from a pushed guess, 0.31 eV higher (its largest move is Rh's 2.45 Å and its shortest new contact is Rh–Rh at 2.57 Å); In2 from its first guess, 0.50 eV higher (its largest move is Rh's 0.18 Å); In1 from its first guess, 0.52 eV higher (its largest move is Rh's 0.20 Å). That comparison is only on the relaxation's coarser k-points."]}, "run_times": {"this_property": ["The learned potential PET-OMat, relaxations of a supercell with a vacancy (63 atoms, 2 defect positions): 55 s on 16 vCPUs (AMD EPYC).", "r²SCAN relaxation in a fixed cell, 5 runs (3×3×3 k-mesh, spin-polarised): from 47 s (63 atoms, 4 steps) to 6.1 min (63 atoms, 9 steps) on 16 vCPUs (AMD EPYC), summing to 16 min.", "r²SCAN single point, 4 runs (spin-polarised): from 13 s (8 atoms, 1,536 k-points) to 10 min (63 atoms, 192 k-points) on 16 vCPUs (AMD EPYC), summing to 14 min.", "r²SCAN single point (8 atoms, 216 k-points, spin-polarised): 12 s on 4 vCPUs (Intel Xeon).", "Together these used 8.2 vCPU-hours.", "Its runs, timed or not, include those on the perfect crystal, but not any shared ones behind its element's energy."]}}